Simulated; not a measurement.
{"formula": "Ba2CaB6O12", "space_group": "R-3c", "property": "effective masses", "method": {"name": "r²SCAN without spin–orbit coupling or phonons, as the bare bands' conductivity masses, averaged over each edge's carriers at 300 K", "program": "The DFT code and BoltzTraP2 26.3.1", "known_error": "We have no test on bands as narrow as its holes', whose masses depend strongly on the functional, and whose real carriers often hop as small polarons, while in our tests the electrons' masses of 12 semiconductors were 8% off HSE06's."}, "notes": ["A carrier's mass is the harmonic mean over directions.", "The distance to the next band is the least at one k-point, among the states within 0.1 eV of the edge.", "Values are capped at 50 mₑ. A heavier mass is only rough, and the interpolation's noise can make it far too light.", "Coordinates of k are in the reciprocal axes of the conventional cell.", "The remaining notes are on the crystal's structure and ground state.", "The gap in r²SCAN is typically 20 to 30% too narrow, by our tests."], "values": {"electron_mass_mₑ": 0.57, "electron_masses_by_direction_mₑ": {"in the ab plane": 0.7, "along c": 0.41}, "electron_density_of_states_mass_mₑ": 0.57, "effective_density_of_conduction_states_at_300_K_per_cm3": 1.1e+19, "conduction_bottom_at": "Γ", "distance_to_the_next_conduction_band_eV": 0.97, "hole_mass_mₑ": 3.1, "hole_masses_by_direction_mₑ": {"in the ab plane": 2.1, "along c": "over 50"}, "hole_density_of_states_mass_mₑ": 9.3, "effective_density_of_valence_states_at_300_K_per_cm3": 7.1e+20, "valence_top_at": "near k = (0.32, 0.33, 0.84)", "distance_to_the_next_valence_band_eV": 0.0}, "structure": {"cell": {"a": 7.153, "c": 35.59}, "sites": [["Ba", "12c", 0, 0, 0.1462], ["Ca", "6a", 0, 0, 0.25], ["B", "36f", 0.0457, 0.2184, 0.4582], ["O", "36f", 0.0024, 0.2507, 0.7937], ["O", "36f", 0.0437, 0.2107, 0.5428]], "relaxed_in": "r²SCAN", "starting_structure": "a calculated one from the Materials Cloud three-dimensional crystals database, as copied in the data set Massive Atomic Diversity"}, "ground_state": {"method": "r²SCAN", "program": "dft", "energy_above_hull_meV_per_atom": 0, "magnetic_order": "none"}, "notes_on_the_results": {"notes": ["Holes, whose edge lies at a point near k = (0.32, 0.33, 0.84): 2.10 mₑ in the ab plane and 86 along c, with a harmonic mean of 3.12. Their density-of-states mass, with all bands and valleys, is 9.31 mₑ. At the edge's own wavevector, the next band lies 0.01 eV lower. Among the states within 0.1 eV of the edge, that vertical distance falls to zero."]}, "run_times": {"this_property": ["r²SCAN single point with band energies, 6 runs (42 atoms, 25 k-points): from 9 s (bands at 16 k-points) to 58 s (bands at 320 k-points) on 16 vCPUs (AMD EPYC), summing to 3.3 min.", "r²SCAN single point with band energies (42 atoms, 25 k-points, bands at 1 k-point): 15 s on 4 vCPUs (AMD EPYC).", "BoltzTraP2, band interpolation and Boltzmann transport (42 atoms, 7 bands, 298 irreducible k-points): 8 s on 4 vCPUs (AMD EPYC).", "Together these used 55 vCPU-minutes."]}}